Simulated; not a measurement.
{"formula": "CaVGe3", "space_group": "P6_3/mmc", "property": "altermagnetism and spin splitting", "method": {"name": "r²SCAN", "program": "dft", "known_error": "Its classing of a given order agreed with a second analysis for all 137 antiferromagnets in our tests, so it is as sure as the calculated order and structure."}, "caution": "Some of these results are doubtful; see the notes after them.", "structure": {"cell": {"a": 6.152, "c": 5.693}, "sites": [["Ca", "2c", "1/3", "2/3", 0.25], ["V", "2a", 0, 0, 0], ["Ge", "6h", 0.8047, 0.6094, 0.25]], "relaxed_in": "r²SCAN", "starting_structure": "a calculated one from the Alexandria database"}, "values": {"is_altermagnet": false, "largest_spin_moment_within_a_sphere_μB": 0.5, "best_other_order_less_best_altermagnet_meV_per_magnetic_atom": -1.6}, "ground_state": {"method": "r²SCAN", "program": "dft", "energy_above_hull_meV_per_atom": 69, "magnetic_order": "antiferromagnetic", "kind_of_order_is_decided_in_this_method": false}, "notes_on_the_results": {"notes": ["In the calculated order, spins are opposed in all of the V–V pairs at 2.85 Å. The real crystal's pattern can be another.", "It isn't an altermagnet, since a translation takes one spin's atoms to the other's, which makes the two spins' bands the same at every k-point. Of the orders that were searched, the best altermagnet lies within 4 meV per V of it, which is too close to rank. That compares the best order of each sort on the structure and k-points of the search's rougher runs, and so leaves out what each gains by relaxing.", "The remaining notes are on the crystal's structure and ground state.", "The magnetic order is undecided, since the lowest states are too close to rank with confidence. Only some starts reach its moments, and DFT often gives such a metal moments that the real one lacks, so this one's may not be real."]}}